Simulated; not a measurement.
{"material": "amorphous Ge₄₈Sb₂₂S₃₀", "family": "selector and phase-change alloys", "design": {"base": "Ge", "second": "S", "second_percent": 30, "third": "Sb", "third_percent": 22, "fourth": null, "fourth_percent": 0}, "nominal_atomic_percent": {"Ge": 48.0, "S": 30.0, "Sb": 22.0}, "method": "One cell of this glass, which learned potentials quenched from the melt and DFT then relaxed. One cell's values scatter about the glass's. The melts were cooled under a load, which was chosen to bring six trial glasses near their measured densities. So fast a quench leaves more disorder than a real glass has, and the composition may really crystallise or unmix. The cells were relaxed in r²SCAN+rVV10 at one k-point, without spin, first by VASP and then more tightly by our DFT code, which moved this cell's atoms by up to 0.91 Å. The density, the neighbours, the spectrum and HSE06's levels are our DFT code's, of the cells as it left them. The moduli, the formation energy and any dielectric constant are VASP's, of the cells as VASP had left them. A cell counts as relaxed if no force is over 0.15 eV/Å. A learned potential proposes how the ions follow a strain or a field, and directions in which it slides are pinned. That can leave one cell's modulus a fifth too high. The moduli are Voigt's averages, an upper bound. Neighbours are counted within 0.4 Å of the sum of their covalent radii but not across four-membered rings, and their means are over the atoms. The mean bond length averages each kind of bond's median. The formation energy is from the elements' crystals and molecules, whose runs had their own cutoff and k-meshes, with no correction. The electrons' responses are plain r²SCAN's. The spectrum is our DFT code's, of independent electrons on a 2×2×2 mesh, with the empty bands raised by HSE06's shift. Tauc's line is fitted where α is 100,000 to 400,000 per cm. The index is at 1550 nm, from that spectrum alone. The index leaves out the defects' absorption, below the Tauc gap or under 0.25 eV in r²SCAN. A nearly gapless cell's index can be a fifth from the others'. In plain r²SCAN this cell's gap is 0.47 eV at Γ, but 0.07 eV on the spectrum's mesh, so a gap at Γ overstates its band gap.", "check_against_measurements": {"summary": "Against measurements on chalcogenide films and glasses, this method's mean error, and its root-mean-square error in a change, were: density 3% low and 4% (32 cases, and 1 with no value); Young's modulus 14% low and 20% (32 cases); index 7% high and 11% (18 cases); dielectric constant κ 4% high and 24% (8 cases, and 2 with no value); Tauc gap 22% low and 29% (27 cases). Over amorphous materials of all sorts, they were 1% high and 2% for 50 bond lengths, and 1% high and 13% for 53 coordination numbers. Between like materials the Tauc gap did no better than predicting no change. There were too few cases to judge dielectric constant κ. No formation energy or thermal conductivity was compared. The check didn't have our DFT code's relaxation, spectra and levels, so the errors with those are untested.", "properties": {"density": {"bar": "met", "least_change_taken_as_resolved": "10%"}, "Young's modulus": {"bar": "missed, with an error in a change of 20%, against a bar of 13% and 44% for predicting no change", "least_change_taken_as_resolved": "22%"}, "refractive index": {"bar": "missed, with an error in a change of 11%, against a bar of 3.5% and 22% for predicting no change", "least_change_taken_as_resolved": "13%"}, "mean bond length": {"bar": "missed, with an error in a change of 2.7% among films, against a bar of 2% and 22% for predicting no change", "least_change_taken_as_resolved": "4%"}, "mean coordination number": {"bar": "missed, with an error in a change of 13% (15% among films), against a bar of 10% and 69% for predicting no change", "least_change_taken_as_resolved": "17%"}}, "failed": {"Tauc gap, between like materials": "an error in a change of 29%, against a bar of 9% and 24% for predicting no change"}}, "atoms_in_the_cell": {"Ge": 48, "S": 30, "Sb": 22}, "density_g_per_cm3": 4.624, "youngs_modulus_gpa": null, "mean_coordination": 3.2, "mean_bond_length_angstrom": 2.513, "formation_energy_ev_per_atom": -0.019, "refractive_index": 4.622, "bulk_modulus_gpa": null, "shear_modulus_gpa": null, "hse06_gap_between_levels_at_gamma_ev": 0.659, "failures": ["It gave no response to a field. As VASP had left it, its gap in r²SCAN is under 0.25 eV, which is too narrow for a finite field."], "structure_from_the_learned_potential": {"cubic_cell_side_angstrom": 13.729, "positions_angstrom": {"Ge": [[1.171, 0.116, 8.385], [4.95, 5.879, 10.192], [5.767, 12.257, 7.585], [9.008, 10.844, 7.799], [12.065, 9.208, 5.745], [12.21, 2.695, 5.032], [6.581, 10.835, 11.248], [12.552, 2.538, 13.186], [8.642, 7.407, 5.315], [4.727, 0.332, 6.203], [13.391, 9.981, 13.626], [4.214, 10.6, 13.679], [5.563, 7.228, 1.016], [5.619, 8.648, 7.876], [0.212, 11.342, 10.676], [1.579, 8.04, 5.657], [11.708, 8.065, 2.401], [4.521, 2.052, 9.478], [8.852, 7.91, 10.423], [3.3, 0.039, 4.272], [8.877, 1.157, 8.912], [12.316, 6.053, 3.694], [2.147, 3.107, 6.189], [11.908, 8.354, 12.569], [5.32, 2.905, 12.807], [13.116, 1.594, 9.155], [8.647, 4.612, 0.554], [9.627, 9.654, 5.717], [9.797, 1.846, 2.602], [4.076, 9.604, 3.476], [6.152, 2.133, 2.976], [8.863, 2.34, 12.921], [3.846, 3.818, 11.08], [7.646, 0.196, 12.71], [6.945, 5.337, 8.719], [6.249, 3.88, 1.185], [12.647, 10.884, 7.507], [11.567, 12.134, 11.398], [3.098, 1.418, 7.628], [0.128, 3.769, 9.997], [5.746, 7.067, 12.238], [6.884, 2.861, 9.128], [2.427, 11.551, 3.56], [7.444, 9.607, 9.304], [1.602, 3.846, 11.988], [6.567, 9.946, 3.19], [11.958, 0.921, 11.246], [8.072, 10.401, 13.309]], "S": [[10.893, 1.291, 0.655], [10.373, 9.391, 11.291], [7.859, 0.733, 2.338], [0.682, 6.125, 4.531], [4.767, 5.388, 1.981], [10.732, 1.005, 4.439], [1.906, 12.828, 10.235], [10.891, 11.925, 8.587], [2.412, 6.523, 7.386], [1.36, 10.116, 12.195], [3.719, 8.686, 1.29], [11.076, 7.012, 0.439], [7.933, 12.646, 6.912], [7.637, 13.457, 10.386], [7.971, 7.119, 12.343], [9.474, 4.017, 2.691], [5.07, 10.365, 6.481], [10.031, 2.125, 10.869], [4.014, 4.012, 5.275], [7.142, 3.411, 11.462], [0.308, 12.553, 6.737], [2.157, 12.168, 1.388], [0.131, 9.799, 9.037], [4.406, 0.773, 2.443], [12.327, 11.937, 0.082], [9.103, 12.427, 13.451], [3.685, 7.753, 4.594], [12.041, 2.68, 7.413], [6.298, 11.028, 1.153], [4.95, 9.202, 11.776]], "Sb": [[7.879, 7.62, 2.628], [8.664, 11.478, 4.021], [10.509, 5.419, 5.595], [9.68, 9.748, 1.877], [0.392, 4.856, 7.508], [11.703, 4.781, 11.253], [13.025, 4.561, 1.461], [3.376, 7.898, 9.299], [6.289, 6.518, 6.374], [5.025, 13.191, 10.326], [0.451, 8.925, 2.129], [11.856, 7.04, 7.515], [6.018, 2.615, 5.645], [5.028, 0.252, 13.164], [1.201, 6.027, 13.513], [13.572, 6.952, 11.154], [0.995, 1.566, 4.276], [1.819, 3.362, 2.179], [1.375, 1.675, 13.606], [9.741, 5.791, 9.148], [13.672, 13.214, 1.832], [13.514, 11.091, 3.877]]}}, "structure_relaxed_by_dft": {"cubic_cell_side_angstrom": 13.678, "positions_angstrom": {"Ge": [[1.182, 0.017, 8.381], [4.937, 5.956, 10.191], [5.954, 12.196, 7.546], [9.044, 10.871, 7.574], [12.152, 8.914, 5.835], [12.293, 2.712, 4.978], [6.505, 10.825, 11.204], [12.488, 2.543, 13.071], [8.59, 7.322, 5.345], [4.743, 0.295, 6.222], [13.241, 9.923, 13.652], [4.091, 10.574, 0.025], [5.487, 7.208, 1.129], [5.585, 8.716, 7.802], [0.203, 11.289, 10.707], [1.701, 8.031, 5.638], [11.524, 7.764, 2.228], [4.474, 2.096, 9.425], [8.784, 7.918, 10.33], [3.309, 13.425, 4.327], [8.817, 1.187, 8.817], [12.348, 5.921, 3.706], [2.181, 3.067, 6.146], [11.955, 8.2, 12.448], [5.322, 2.95, 12.768], [13.151, 1.569, 9.131], [8.548, 4.633, 0.485], [9.747, 9.526, 5.612], [9.769, 1.942, 2.541], [3.945, 9.785, 3.452], [6.084, 1.999, 2.966], [8.81, 2.406, 12.778], [3.887, 3.85, 11.045], [7.626, 0.255, 12.588], [6.8, 5.328, 8.618], [6.235, 3.816, 1.238], [12.687, 10.714, 7.491], [11.46, 12.067, 11.329], [3.065, 1.368, 7.605], [0.306, 3.716, 9.929], [5.782, 7.117, 12.272], [6.807, 2.866, 9.025], [1.934, 11.333, 3.803], [7.428, 9.693, 9.187], [1.69, 3.751, 11.985], [6.418, 10.621, 3.468], [11.912, 0.881, 11.164], [7.917, 10.488, 13.265]], "S": [[10.796, 1.33, 0.547], [10.532, 9.204, 11.014], [7.888, 0.741, 2.328], [0.805, 6.157, 4.397], [4.808, 5.339, 2.129], [10.675, 1.15, 4.41], [1.921, 12.779, 10.299], [10.941, 11.902, 8.383], [2.578, 6.507, 7.398], [1.328, 10.114, 12.292], [3.64, 8.619, 1.324], [11.089, 6.711, 0.232], [8.032, 12.658, 6.629], [7.602, 13.402, 10.282], [7.991, 7.359, 12.377], [9.566, 4.125, 2.555], [5.03, 10.405, 6.39], [10.0, 2.13, 10.752], [4.042, 4.038, 5.344], [7.119, 3.473, 11.366], [0.465, 12.349, 6.741], [1.805, 12.155, 1.602], [0.21, 9.712, 9.099], [4.503, 0.407, 2.531], [12.126, 11.859, 0.014], [9.054, 12.444, 13.403], [3.76, 7.833, 4.557], [12.161, 2.703, 7.366], [6.221, 11.08, 1.098], [4.87, 9.229, 11.801]], "Sb": [[7.324, 8.086, 2.974], [9.457, 11.413, 3.713], [10.438, 5.265, 5.504], [9.48, 9.412, 1.726], [0.5, 4.856, 7.435], [11.867, 4.704, 11.195], [13.131, 4.389, 1.55], [3.377, 7.961, 9.283], [6.181, 6.537, 6.328], [4.934, 13.242, 10.275], [0.135, 9.115, 2.377], [11.64, 6.803, 7.578], [6.026, 2.575, 5.621], [5.006, 0.319, 13.056], [1.353, 5.887, 13.586], [0.113, 6.833, 11.191], [1.072, 1.49, 4.261], [2.006, 3.163, 2.156], [1.378, 1.564, 13.503], [9.464, 5.653, 9.227], [13.31, 13.23, 1.893], [12.531, 11.251, 3.86]]}}, "structure_as_vasp_had_left_it": {"cubic_cell_side_angstrom": 13.699, "positions_angstrom": {"Ge": [[1.182, 0.053, 8.414], [4.982, 5.948, 10.115], [5.857, 12.113, 7.574], [9.013, 10.847, 7.741], [12.041, 9.066, 5.788], [12.186, 2.628, 5.048], [6.484, 10.824, 11.268], [12.481, 2.561, 13.146], [8.598, 7.32, 5.255], [4.75, 0.29, 6.27], [13.339, 9.919, 13.674], [4.113, 10.624, 13.574], [5.424, 7.262, 1.066], [5.579, 8.674, 7.738], [0.212, 11.297, 10.694], [1.627, 8.075, 5.709], [11.619, 7.904, 2.353], [4.515, 2.114, 9.439], [8.756, 7.934, 10.427], [3.318, 13.629, 4.33], [8.845, 1.172, 8.8], [12.278, 5.958, 3.761], [2.161, 3.101, 6.172], [11.92, 8.27, 12.525], [5.389, 3.025, 12.801], [13.185, 1.602, 9.205], [8.6, 4.809, 0.685], [9.6, 9.537, 5.739], [9.792, 1.87, 2.571], [3.984, 9.606, 3.395], [6.12, 2.097, 2.978], [8.851, 2.51, 12.76], [3.925, 3.879, 11.052], [7.701, 0.31, 12.595], [6.888, 5.335, 8.54], [6.216, 3.95, 1.285], [12.614, 10.799, 7.507], [11.508, 12.083, 11.381], [3.065, 1.4, 7.629], [0.268, 3.79, 9.961], [5.67, 7.039, 12.249], [6.866, 2.883, 9.02], [2.297, 11.5, 3.552], [7.359, 9.672, 9.25], [1.707, 3.85, 11.983], [6.513, 9.856, 3.161], [11.942, 0.886, 11.223], [7.961, 10.455, 13.311]], "S": [[10.898, 1.26, 0.643], [10.434, 9.294, 11.169], [7.852, 0.774, 2.258], [0.695, 6.18, 4.521], [4.612, 5.373, 2.007], [10.635, 1.006, 4.453], [1.959, 12.752, 10.273], [10.89, 11.92, 8.548], [2.508, 6.487, 7.353], [1.357, 10.071, 12.236], [3.528, 8.719, 1.188], [11.044, 6.87, 0.364], [7.982, 12.645, 6.777], [7.634, 13.419, 10.29], [7.9, 7.29, 12.425], [9.577, 4.049, 2.723], [5.072, 10.361, 6.284], [10.03, 2.109, 10.734], [4.055, 4.037, 5.372], [7.18, 3.54, 11.372], [0.369, 12.44, 6.765], [2.063, 12.189, 1.381], [0.15, 9.741, 9.056], [4.461, 0.594, 2.501], [12.257, 11.882, 0.077], [9.071, 12.449, 13.398], [3.62, 7.731, 4.495], [12.105, 2.658, 7.448], [6.224, 11.024, 1.164], [4.842, 9.197, 11.709]], "Sb": [[7.916, 7.532, 2.565], [8.672, 11.369, 4.012], [10.444, 5.329, 5.643], [9.669, 9.738, 1.869], [0.405, 4.88, 7.419], [11.814, 4.696, 11.262], [13.115, 4.462, 1.576], [3.363, 7.917, 9.24], [6.208, 6.498, 6.235], [4.992, 13.281, 10.336], [0.393, 8.891, 2.265], [11.7, 6.969, 7.616], [6.048, 2.58, 5.653], [5.08, 0.386, 13.096], [1.309, 5.982, 13.6], [13.695, 6.869, 11.211], [1.034, 1.515, 4.288], [1.976, 3.232, 2.192], [1.382, 1.664, 13.509], [9.536, 5.742, 9.241], [13.558, 13.261, 1.818], [13.309, 11.15, 3.859]]}}, "notes_on_the_results": {"why_null": "Values of youngs_modulus_gpa, bulk_modulus_gpa and shear_modulus_gpa that aren't known to be sound are left out."}, "run_times": ["melt and quench on a learned NEP in LAMMPS, and an anneal on PET-MAD-S 1.6, 6 runs (100 atoms): 1,201 to 1,251 s each on 4 vCPUs (AMD EPYC).", "r²SCAN+rVV10 relaxation in our DFT code, 6 runs (100 atoms): 47 to 310 s each on 8 vCPUs (AMD EPYC, Intel Xeon).", "r²SCAN optical spectrum and HSE06 levels in our DFT code, 6 runs (100 atoms): 88 to 106 s each on 16 vCPUs (AMD EPYC)."]}